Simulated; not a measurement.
{"formula": "C6H6FeN3O2S", "space_group": "P-1", "property": "Mössbauer parameters", "of": {"nucleus": "57Fe"}, "method": {"name": "r²SCAN+rVV10", "program": "dft", "known_error": "In our tests its isomer shifts missed 37 measured ones by 0.07 mm/s on average, and its splittings were typically a quarter off, but far more in FeSi, FeP and FeSe and where d orbitals are nearly degenerate."}, "notes": ["The parameters are for atoms at rest. Velocities are for the γ ray of 14.41 keV. The splitting has the sign of eQVzz, for the excited level's tabulated quadrupole moment Q of +160 mb (Stone, IAEA, INDC(NDS)-0833, 2021).", "The isomer shift is against α-iron, at room temperature, from the density at the nucleus by a straight line that is fitted to the measured shifts of 37 sites."], "caution": "The crystal's structure or ground state is in some doubt; see the notes after the results.", "values": {"sites": {"Fe": {"isomer_shift_mm_per_s": -0.16, "quadrupole_splitting_mm_per_s": 0.84, "Vzz_1e21_V_per_m2": 4.86, "asymmetry": 0.49, "Vzz_axis": "at 87° to its shortest bond (to N)"}}}, "structure": {"cell": {"a": 6.343, "b": 6.827, "c": 10.463, "alpha": 73.65, "beta": 86.89, "gamma": 71.43}, "sites": [["Fe", "2i", 0.1132, 0.4719, 0.3957], ["C", "2i", 0.2749, 0.0766, 0.6834], ["C", "2i", 0.2769, 0.7486, 0.0254], ["C", "2i", 0.3581, 0.8618, 0.8983], ["C", "2i", 0.3509, 0.0423, 0.2356], ["C", "2i", 0.4189, 0.1478, 0.1152], ["C", "2i", 0.4936, 0.0728, 0.6598], ["O", "2i", 0.0925, 0.503, 0.8391], ["O", "2i", 0.4387, 0.5811, 0.65], ["N", "2i", 0.0221, 0.5177, 0.7354], ["N", "2i", 0.2074, 0.9738, 0.7975], ["N", "2i", 0.3775, 0.4442, 0.3817], ["H", "2i", 0.1964, 0.6397, 0.0065], ["H", "2i", 0.1783, 0.0472, 0.2475], ["H", "2i", 0.1524, 0.863, 0.0681], ["H", "2i", 0.3013, 0.2368, 0.0317], ["H", "2i", 0.4135, 0.6571, 0.0988], ["H", "2i", 0.4576, 0.8444, 0.4351], ["S", "2i", 0.0491, 0.2188, 0.5605]], "relaxed_in": "r²SCAN+rVV10", "starting_structure": "a measured one from the Crystallography Open Database"}, "ground_state": {"method": "r²SCAN+rVV10", "program": "dft", "energy_above_hull_meV_per_atom": 400, "magnetic_order": "none"}, "notes_on_the_results": {"notes": ["By Löwdin's projections, Fe's d orbitals hold 6.79 electrons, and dxy + dx²−y² − (dxz + dyz)/2 − dz² is −0.09, with z along the axis of Vzz. These counts move charge from anions to cations, so they compare only between sites with like neighbours, and to about 0.03 electron. A positive imbalance makes Vzz more positive, but uneven p orbitals, which aren't counted, often outweigh it.", "The remaining notes are on the crystal's structure and ground state.", "Its volume ends 5% smaller than in the measured structure from which it began. The calculation leaves out thermal and zero-point expansion.", "In our tests on crystals of molecules, so narrow a gap in r²SCAN+rVV10 was typically 40 to 50% narrower than HSE06's."]}, "run_times": {"this_property": ["r²SCAN+rVV10 single point with electric field gradients (38 atoms, 108 k-points): 24 s on 16 vCPUs (AMD EPYC).", "r²SCAN+rVV10 single point (38 atoms, 108 k-points): 26 s on 16 vCPUs (AMD EPYC).", "Together these used 13 vCPU-minutes."]}}